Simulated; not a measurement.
{"title": "The binding of Cu–O pairs in Al", "host": {"structure": "face-centred cubic", "space_group": "Fm-3m (225)", "sites_in_the_supercell": 108, "its_shortest_side_Å": 12.0}, "method": "Plane-wave PAW DFT in VASP 6.6.1, at 0 K and with no zero-point energy, in one periodic supercell of the ideal crystal. The learned potential PET-MAD proposed starts, and r²SCAN relaxed them. PBEsol and RPBE are single points on those structures, scaled to each one's own volume, and might themselves prefer others. r²SCAN is corrected to a denser k-mesh, on which the other two ran self-consistently. All three share r²SCAN's correction for elastic images. Relaxations were at a fixed lattice, at 420 eV on a 2×2×2 shifted mesh. The pairs' began shaken, and any symmetry that they nearly ended with was then made exact. The guests' values are from final single points at 500 eV, on a 4×4×4 shifted mesh in r²SCAN, with Gaussian smearing of 0.2 eV extrapolated to none. The denser mesh is 6×6×6 shifted, with r²SCAN's density held, so VASP warns of its stress and forces, which aren't used. The potential relaxed 35 placings of the pair, and r²SCAN 3 of those: the nearest few, and the potential's lowest. So a lower form, or a bound one further apart, can have been missed. Sites are compared without the correction for images, with a replaced atom going to the bulk. No run with a guest had spin.", "definitions": "A binding energy is the total energy of the two lone guests' cells, less that of the pair's cell and the perfect one, so it's positive where they attract. It's corrected for each cell's elastic energy with its periodic images, by point dipoles in an anisotropic continuum, from r²SCAN's stresses and stiffness in all three methods. Each guest is on the site that r²SCAN found lowest for it alone, of those listed as tried, and may shift in a pair. Only the lowest place of each sort is given, and another, such as a second kind of void, can lie within 0.03 eV. The host lacks only the atoms that the guests replace. No further vacancy, antisite or third guest takes part, and nothing precipitates, though any of those may lie far lower. Spins are collinear, with no spin–orbit coupling. A relaxation volume is that by which the free crystal would swell, and a moment is that in the atom's own sphere. A guest's neighbours are the host's atoms up to 0.35 Å beyond its nearest. A lone guest's offset of under 0.1 Å from its site may only be left from a shaken start.", "lab_check": "Pairs of a substitutional and an interstitial guest missed our mark against measurements. For O with Ti, V and Ta in Nb, r²SCAN binds too weakly by 0.19, 0.14 and 0.24 eV (27, 25 and 80%), so its mean error is 37% of their mean binding, where the mark was 30%. The signs and the order are right. Those measurements (Lauf and Altstetter, Acta Metall. 27, 1979) rest on a model of trapping in alloys of a few per cent. No other host, and no interstitial but O, was checked.", "known_errors": "The cell's size is probably the largest error. Going from 108 to 256 atoms moved r²SCAN's binding energy of the closest pair by 0.004 eV (2%) for Al–Al in Cu and 0.005 (10%) for Cu–Cu in Al, but by 0.08 (48%) for Ti–O in Al, whose greatest fell by 0.06 (60%). So one of under about 0.1 eV may be the cell's, even where the methods agree. Relaxing at the coarser settings can leave 0.02 eV, which is 20% of a weak binding of 0.1 eV. In five cases, denser meshes moved r²SCAN's by up to 0.024 eV (at most 14% of a case's largest), and the other two methods', with the shared correction, by up to 0.04 (at most 42%). In two, a higher cutoff with harder datasets moved them by up to 0.008 eV (5%). Those tests moved a lone guest's relaxation volume by up to 1.3 Å³ (20%). A harder search with the same potential, from another seed, found no lower pair in 6 of 6 cases. All these tests were in Al or Cu, but for one of the self-consistent mesh in Mo. Halving the smearing moves a binding energy by 0.005 eV on average (5% of a weak one), and by up to 0.025. No second code has repeated these values.", "host's_volume_per_atom_Å³": {"r²SCAN": 15.85, "PBEsol": 16.19, "RPBE": 16.76}, "lone_guests_in_r²SCAN": {"Cu": {"site": "in place of Al", "neighbours_Å": "12 Al at 2.78", "off_its_site_Å": 0.0, "Bader_charge": -0.82, "relaxation_volume_Å³": -6.3, "principal_elastic_dipoles_eV": [-3.7, -3.7, -3.7]}, "O": {"site": "between the sites", "other_sites_tried_eV_above_it": {"off-centre in a vacancy of Al": 0.64}, "neighbours_Å": "4 Al at 1.87", "Bader_charge": -1.86, "relaxation_volume_Å³": 8.4, "principal_elastic_dipoles_eV": [4.9, 4.9, 4.9]}}, "pairs": [{"distance_Å": 2.17, "binding_energy_eV": {"r²SCAN": -0.288, "PBEsol": -0.299, "RPBE": -0.278}, "of_which_the_corrections_eV": {"for_images": -0.01, "r²SCAN's_to_the_densest_mesh": 0.054}, "r²SCAN": {"shared_neighbours": 0, "host's_largest_move_Å": 0.12, "Cu": {"neighbours_Å": "3 Al at 2.53, 6 Al at 2.82", "off_its_site_Å": 0.37, "Bader_charge": -0.98}, "O": {"neighbours_Å": "3 Al at 1.82", "Bader_charge": -1.74}}}, {"distance_Å": 3.33, "binding_energy_eV": {"r²SCAN": 0.029, "PBEsol": 0.02, "RPBE": 0.012}, "of_which_the_corrections_eV": {"for_images": -0.012, "r²SCAN's_to_the_densest_mesh": 0.04}, "r²SCAN": {"shared_neighbours": 2, "host's_largest_move_Å": 0.15, "Cu": {"neighbours_Å": "4 Al at 2.76, 2 Al at 2.78, 2 Al at 2.79, 2 Al at 2.80, 2 Al at 2.83", "off_its_site_Å": 0.03, "Bader_charge": -0.86}, "O": {"neighbours_Å": "4 Al at 1.87", "Bader_charge": -1.86}}}, {"distance_Å": 4.43, "binding_energy_eV": {"r²SCAN": 0.013, "PBEsol": 0.009, "RPBE": 0.002}, "of_which_the_corrections_eV": {"for_images": -0.011, "r²SCAN's_to_the_densest_mesh": 0.041}, "r²SCAN": {"shared_neighbours": 1, "host's_largest_move_Å": 0.17, "Cu": {"neighbours_Å": "1 Al at 2.72, 1 Al at 2.73, 2 Al at 2.74, 2 Al at 2.76, 2 Al at 2.79, 2 Al at 2.81, 2 Al at 2.84", "off_its_site_Å": 0.08, "Bader_charge": -0.82}, "O": {"neighbours_Å": "1 Al at 1.86, 2 Al at 1.87, 1 Al at 1.89", "Bader_charge": -1.86}}}], "greatest_binding_energy_of_these_eV": {"r²SCAN": 0.029, "PBEsol": 0.02, "RPBE": 0.012}, "the_methods'_agreement": {"the_closest_form": "repels in r²SCAN, PBEsol and RPBE", "each_method's_lowest_form": "attracts in r²SCAN; is within 0.02 eV of no binding in PBEsol and RPBE", "methods_that_prefer_another_form_than_r²SCAN's_by_over_0.02_eV": "none"}, "pairing_constant": {"about": "The number of pairs over the product of the lone guests' numbers, all three counted per host atom, in a dilute solution at equilibrium. It's summed over the listed forms that bind, each by its number of orientations, and has no vibrational or magnetic entropy, so it's good only to an order of magnitude at best. It's less sure where a lone guest rattles on its site, as F does in Cu, whose 24 orientations could as well count as one. The guests may not move fast enough to reach it.", "log10_at_100_°C": {"r²SCAN": 1.7, "PBEsol": 1.6, "RPBE": 1.5}, "log10_at_400_°C": {"r²SCAN": 1.5, "PBEsol": 1.5, "RPBE": 1.4}}, "atoms_near_r²SCAN's_lowest_pair_Å": "Cu 0.00 0.00 0.00; O 1.00 1.00 -3.02; Al 2.04 -0.08 -1.90; Al -0.08 2.04 -1.90; Al -0.08 -0.08 -4.11; Al 2.07 2.07 -4.10; Al 1.96 -0.01 1.94; Al -0.01 1.96 1.94; Al -1.97 0.00 1.94; Al 0.00 -1.97 1.94; Al 1.97 1.97 0.00; Al -1.97 -1.97 -0.03; Al -1.99 1.96 -0.01; Al 1.96 -1.99 -0.01; Al -2.00 0.00 -2.00; Al 0.00 -2.00 -2.00; Al 1.99 4.01 -2.02; Al 4.01 1.99 -2.02; Al -2.02 1.99 -4.01; Al 0.00 4.01 -4.02; Al 4.01 0.00 -4.02; Al 1.99 -2.02 -4.01; Al 1.99 0.00 -6.04; Al 0.00 1.99 -6.04", "doubts": ["Some of these results are doubtful; see the notes after them."], "notes_on_the_results": {"doubts": ["At 3.33 and 4.43 Å, the correction to the densest mesh is over half the size of r²SCAN's binding energy, and a denser one could change it again. The methods share that mesh, so their agreement doesn't test it."]}, "run_times": ["a reference's energy against its size, by r²SCAN in VASP (1 atoms): 53 s on 32 vCPUs (AMD EPYC).", "a reference's energy against its size, by PBEsol in VASP (1 atoms): 31 s on 32 vCPUs (AMD EPYC).", "a reference's energy against its size, by RPBE in VASP (1 atoms): 35 s on 32 vCPUs (AMD EPYC).", "a relaxation by r²SCAN at the quick settings, in VASP, 10 runs (108 to 109 atoms): 159 to 801 s each on 32 vCPUs (AMD EPYC, Intel Xeon).", "the strained host, for its stiffness, by r²SCAN in VASP, 6 runs (1 atoms): 191 to 357 s each on 32 vCPUs (AMD EPYC).", "tests of the perfect cell for a distortion and a moment, by r²SCAN in VASP (108 atoms): 1,274 s on 32 vCPUs (AMD EPYC).", "a single point by r²SCAN at the final settings, and on a denser mesh with its density held, in VASP, 7 runs (108 to 109 atoms): 702 to 6,215 s each on 32 vCPUs (AMD EPYC, Intel Xeon).", "a search with the learned potential PET-MAD, 6 runs: 48 to 115 s each on 8 vCPUs (AMD EPYC, Intel Xeon).", "a single point by PBEsol at the final settings, in VASP, 6 runs (108 to 109 atoms): 220 to 2,633 s each on 32 vCPUs (AMD EPYC, Intel Xeon).", "a single point by RPBE at the final settings, in VASP, 6 runs (108 to 109 atoms): 363 to 3,159 s each on 32 vCPUs (AMD EPYC, Intel Xeon)."]}